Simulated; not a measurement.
{"formula": "MnFe2Pt9", "space_group": "P4/mmm", "property": "magnetic moments under pressure", "method": {"name": "r²SCAN, from cells of slightly less and more volume with the shape and atoms relaxed, at 0 K", "program": "dft", "known_error": "In our tests of r²SCAN on three strongly magnetic metals, the net moment's fall with pressure was within 12% of the measured one in two of them, but three times too small in YFe₂, and in 29 crystals whose d ln m/d ln V was 1 or more, another meta-GGA found no magnetic order in half, and typically differed by a factor of two in the rest."}, "notes": ["The values leave out spin–orbit coupling.", "The remaining notes are on the crystal's structure and ground state.", "r²SCAN puts the magnetic metals Cr, Fe and Co too low in energy beside many of their compounds, so one that has been made can seem unstable, most of all where that element is among its competing phases.", "r²SCAN can give a metal moments that are too large, or that the real one lacks, and can choose the wrong order."], "values": {"log_moment_slope_with_log_volume": 0.44, "hydrostatic_bulk_modulus_GPa": 240}, "structure": {"cell": {"a": 3.896, "c": 11.694}, "sites": [["Mn", "1a", 0, 0, 0], ["Fe", "2g", 0, 0, 0.3325], ["Pt", "1c", 0.5, 0.5, 0], ["Pt", "2e", 0, 0.5, 0.5], ["Pt", "2h", 0.5, 0.5, 0.3349], ["Pt", "4i", 0, 0.5, 0.1698]], "relaxed_in": "r²SCAN", "starting_structure": "a calculated one from the Alexandria database"}, "ground_state": {"method": "r²SCAN", "program": "dft", "energy_above_hull_meV_per_atom": 1, "magnetic_order": "ferromagnetic"}, "notes_on_the_results": {"notes": ["With 2% less and more volume (steps of 0.02 in ln V), and the shape and atoms relaxed, in the same magnetic order, the pressure changes by +5.05 and −4.55 GPa, which is a bulk modulus of 240 GPa. Each 1% of volume changes a by 0.33% and c by 0.33%.", "The integral of the spin density's size, which is 1.27 μB per atom, changes by −0.88% when squeezed and by +0.90% when stretched, so d ln m/d ln V is 0.44. The net moment changes by −0.110 and +0.115 μB per formula unit."]}, "run_times": {"this_property": ["r²SCAN relaxation in a fixed cell, 7 runs (12 atoms, 486 k-points, spin-polarised): from 22 s (1 step) to 64 s (4 steps) on 16 vCPUs (Intel Xeon), summing to 4.5 min."]}}